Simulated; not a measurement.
{"formula": "Ba4SrCl10", "space_group": "I4/m", "property": "refractive index and optical absorption", "method": {"name": "r²SCAN+rVV10 by independent particles, moved to HSE06's gap, without excitons, local fields, phonons or spin–orbit coupling", "program": "dft", "known_error": "In our tests on 54 crystals with direct gaps over 1.2 eV, it missed the refractive index measured below the gap by 3% on average, while Abbe numbers were about a quarter too high, and absorption near the edge was often only half the measured."}, "notes": ["The onsets rest on HSE06's gap, which is too narrow in such halides, and leave out excitons, which lower a real edge and so take back part of that error. In our tests on five, that gap lay from 1.5 eV under the measured edge of absorption to 0.3 above it.", "Coordinates of k are in the reciprocal axes of the conventional cell.", "The remaining notes are on the crystal's structure and ground state.", "The gap of a halide in r²SCAN+rVV10 is typically 25 to 35% too narrow, by our tests."], "structure": {"cell": {"a": 11.42, "c": 7.226}, "sites": [["Ba", "8h", 0.2017, 0.3996, 0], ["Sr", "2a", 0, 0, 0], ["Cl", "4d", 0, 0.5, 0.25], ["Cl", "16i", 0.0979, 0.1951, 0.2435]], "relaxed_in": "r²SCAN+rVV10", "starting_structure": "a calculated one from the Alexandria database"}, "values": {"refractive_index_at_long_wavelengths": 1.7, "electronic_permittivity": 2.88, "refractive_index_at_589_nm": 1.72, "birefringence_at_long_wavelengths": 0.0, "birefringence_at_589_nm": 0.0, "abbe_number": 48, "onset_of_direct_absorption_at_1_per_μm_eV": 7.11, "onset_above_band_gap_eV": 0.32, "onset_of_direct_absorption_at_10_per_μm_eV": 7.45, "direct_absorption_at_589_nm_per_μm": 0, "efficiency_of_an_ideal_solar_cell_0.5_μm_thick_by_direct_absorption_percent": 0.0}, "ground_state": {"method": "r²SCAN+rVV10", "program": "dft", "energy_above_hull_meV_per_atom": 21, "magnetic_order": "none"}, "notes_on_the_results": {"notes": ["Every transition is moved up by 0.94 eV, which makes the least direct gap 6.79 eV, as in HSE06. That is also its band gap.", "The transition across r²SCAN+rVV10's least direct gap, at the zone-boundary point k = (1, 0, 0), is forbidden or nearly so: its Kane energy 2|p|²/m is under 0.01 eV. The first transition at that point whose mean Kane energy is 1 eV or more lies 1.30 eV higher.", "Direct absorption that is under 1 per μm, but can still matter in a thick piece, begins at the least direct gap of 6.79 eV.", "Up to 14 eV, the mean ε₂, smoothed by 0.1 eV, has peaks of 7.3 at 9.1 eV and 4.1 at 10.8 eV."]}, "run_times": {"this_property": ["HSE06 single point with band energies (15 atoms, 3×3×3 k-mesh, bands at 4 k-points): 18 s on 16 vCPUs (AMD EPYC).", "r²SCAN+rVV10 single point with independent-particle optics (15 atoms, 32 k-points, 16-point k-mesh for the optics, 174 bands, k·p interpolation between the k-points): 64 s on 4 vCPUs (AMD EPYC).", "r²SCAN+rVV10 single point with independent-particle optics (15 atoms, 32 k-points, 1 k-point for the optics, 76 empty bands): 33 s on 4 vCPUs (AMD EPYC).", "Together these used 11 vCPU-minutes."]}}